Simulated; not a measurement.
{"formula": "Ra3Sc2S6", "space_group": "I4/mmm", "property": "electric field gradients and quadrupole couplings", "method": {"name": "r²SCAN+rVV10", "program": "dft", "known_error": "In our tests on 74 crystals, 83 quadrupole couplings of various elements lay typically 10% from the measured ones, and within 25% four times in five, though small ones can be far off."}, "notes": ["The gradients are for atoms at rest. Vzz is the tensor's principal value of largest size. A coupling is the size of eQVzz/h, for the isotope's tabulated quadrupole moment Q (Stone, IAEA, INDC(NDS)-0833, 2021). A site's number counts its element's sites in the structure's order.", "We haven't compared a gradient at Ra1 and Ra2 with measurement, so the known error doesn't cover it.", "The values leave out spin–orbit coupling.", "The remaining notes are on the crystal's structure and ground state.", "Nearly all the compounds of Ra from which the hull is built are copies of like elements' compounds, so a missing competing phase is likelier than usual.", "The gap in r²SCAN+rVV10 is typically 20 to 30% too narrow, by our tests."], "values": {"sites": {"Ra1": {"Vzz_1e21_V_per_m2": -12.6, "asymmetry": 0.0}, "Ra2": {"Vzz_1e21_V_per_m2": -9.45, "asymmetry": 0.0}, "Sc": {"Vzz_1e21_V_per_m2": 2.81, "asymmetry": 0.0, "Vzz_axis": "along c (towards a neighbouring S)", "isotope": "45Sc", "quadrupole_coupling_size_MHz": 15.0, "highest_NQR_line_MHz": 3.2}, "S1": {"Vzz_1e21_V_per_m2": -1.88, "asymmetry": 0.0, "isotope": "33S", "quadrupole_coupling_size_MHz": 3.16, "highest_NQR_line_MHz": 1.58}, "S2": {"Vzz_1e21_V_per_m2": -3.45, "asymmetry": 0.12, "isotope": "33S", "quadrupole_coupling_size_MHz": 5.78, "highest_NQR_line_MHz": 2.9}}}, "structure": {"cell": {"a": 4.971, "c": 25.542}, "sites": [["Ra", "2a", 0, 0, 0], ["Ra", "4e", 0, 0, 0.1767], ["Sc", "4e", 0, 0, 0.3968], ["S", "4e", 0, 0, 0.303], ["S", "8g", 0, 0.5, 0.0837]], "relaxed_in": "r²SCAN+rVV10", "starting_structure": "a guess, made by putting other elements into another crystal's structure, with its cell estimated from like compounds, by learned potentials and a fit to DFT's volumes"}, "ground_state": {"method": "r²SCAN+rVV10", "program": "dft", "energy_above_hull_meV_per_atom": 0, "magnetic_order": "none"}, "run_times": {"this_property": ["r²SCAN+rVV10 single point with electric field gradients (11 atoms, 128 k-points): 20 s on 4 vCPUs (Intel Xeon)."]}}